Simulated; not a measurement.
{"formula": "BaPaAs2", "space_group": "R-3m", "property": "magnetic ground state among collinear orders", "method": {"name": "r²SCAN+rVV10", "program": "dft", "known_error": "On compounds of Ce, Yb and the actinides in our tests, it told rightly whether a magnet has a net moment or is an antiferromagnet in 29 of 41, and gave moments to 30 of 43 that have no magnetic order. Its competing phases and elements may have used any of our builds. Put on one zero, their energies agreed within 0.13 meV per atom in nine of ten, but about one magnetic run in fifty ended in another state."}, "notes": ["The moments are spins alone, and a site's is that within a sphere whose radius is about 0.4 of its atom's shortest bond.", "The values with spin–orbit coupling rest on a further run, with no atom moved and the spins started along c. All the others leave it out.", "The polarisation is averaged over about 0.1 eV.", "Few compounds of Pa have been made, so a missing competing phase is likelier than usual.", "A partly filled 5f shell has several states in r²SCAN, and a calculation can end in one that is up to 0.1 eV per atom above the lowest, with another gap and another ranking of the magnetic orders. In our tests, r²SCAN's volumes for metals with moments on uranium, plutonium or americium ran from 6% too small to 15% too large.", "DFT can miss strong correlation in the 5f bands of protactinium, so the real states at the Fermi level may be quite different.", "r²SCAN+rVV10 can give a metal moments that are too large, or that the real one lacks, and can choose the wrong order."], "caution": "Some of these results are doubtful; see the notes after them.", "structure": {"cell": {"a": 4.315, "c": 22.348}, "sites": [["Ba", "3a", 0, 0, 0], ["Pa", "3b", 0, 0, 0.5], ["As", "6c", 0, 0, 0.2355]], "relaxed_in": "r²SCAN+rVV10", "starting_structure": "a calculated one from the Open Quantum Materials Database"}, "values": {"magnetic_order": "ferromagnetic", "kind_of_order_is_decided_in_this_method": false, "net_moment_μB_per_formula_unit": 0.86, "magnetisation_T": 0.083, "site_moments_μB": {"Pa": 0.75, "As": -0.03}, "spin_polarisation_at_fermi_level_percent": 73, "with_spin_orbit": {"sizes_of_spin_moments_μB": {"Pa": 0.55}, "net_spin_moment_μB_per_formula_unit": 0.67}, "without_it_on_the_same_k_points": {"sizes_of_spin_moments_μB": {"Pa": 0.75}, "net_spin_moment_μB_per_formula_unit": 0.86}, "list_of_orders": [{"order": "spins opposed in none of the Pa–Pa pairs at 4.32 Å, none at 7.48 Å and all at 7.85 Å", "energy_meV_per_magnetic_atom": -0.9}, {"order": "parallel spins", "energy_meV_per_magnetic_atom": 0}, {"order": "spins opposed in 2/3 of the Pa–Pa pairs at 4.32 Å, 1/3 at 7.48 Å and 1/3 at 7.85 Å", "energy_meV_per_magnetic_atom": 7.3}, {"order": "spins opposed in 2/3 of the Pa–Pa pairs at 4.32 Å, 1/3 at 7.48 Å and 2/3 at 7.85 Å", "energy_meV_per_magnetic_atom": 7.8}]}, "ground_state": {"method": "r²SCAN+rVV10", "program": "dft", "energy_above_hull_meV_per_atom": 1}, "notes_on_the_results": {"notes": ["By their coarse meshes of k-points, the list's energies can be several meV off.", "The moments on protactinium are the spins alone, without the orbital moment, which opposes the spin and is usually as large or larger. The real moments on protactinium, and their order, may be quite different, and in many such metals they vanish.", "The magnetic order is undecided, since the lowest states are too close to rank with confidence. One of them has opposed spins and no net moment, and the values are for another.", "This is the lowest state found from seven collinear starts. The list's distances and energies, per Pa, are from rougher runs with fewer k-points, on the structure relaxed from parallel spins. With the full k-points, and relaxed only where that promised a gain, the best other state lies 0.2 meV per Pa higher. The list leaves out further states, from +10.1 up.", "Spin–orbit coupling takes the ground state's density of states at the Fermi level from 0.66 to 0.85 per eV per atom. So large a change may come from a sharp peak, and is then unreliable."]}}